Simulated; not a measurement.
{"formula": "Cs3Ag2PuBr9", "space_group": "P-3m1", "property": "orbital make-up of the electronic states", "method": {"name": "r²SCAN+U (U = 1 eV on Pu), with Löwdin's projections of the states", "program": "dft", "known_error": "We haven't tested it with a U on an f shell, and without a U another choice of orbitals often changes a share by 10 to 60% of itself, and typically moves a centre by 0.1 eV, or by 0.3 for an early metal's d and 0.7 for a metal's p."}, "notes": ["The DFT code projects the states on free atoms' orbitals, made orthogonal by Löwdin's method, and our own script averages over energy, so counts and shares are approximate.", "A shell's centre is the mean energy of the middle 80% of its filled states, over all its element's atoms, and its marks are the means around their 10% and 90% points. Its count includes its share of the bonds, so a formally empty shell has one too.", "Energies are from the Fermi level, and states are counted down to −12 eV, or −17 for Cs 5p, Pu 6d and Br 4p. A shell may have gaps between its marks, so its centre is a mean and needn't be a level. Weight in a distant band can pull a mark far out, and the centre too.", "The U lowers the filled states of the shell that it acts on and raises the empty ones, so these figures depend on its size.", "In reality the 5f states of Pu are much changed by spin–orbit coupling and by correlation, which are left out, so their figures are only a rough guide.", "Densities of states are of both spins, and are converged to about 5%, except beside narrow peaks and in dips. Those at the Fermi level are averaged over about 0.1 eV, so beside a steep edge they take in its tail.", "The empty d shell of Cs isn't projected on, though those of Ca, Sr and Ba are. So the other atoms' figures take in part of that weight, and can read up to about a fifth higher than they would beside one of those three.", "The rest of the states lies in shells that aren't named, such as most elements' outer s, or in no orbital, as between the atoms. Most metals' empty p shells aren't projected on, so their neighbours' counts and shares take in part of that weight.", "The d shell of Pu is wide enough to take in part of the neighbours' states, so its weight in the filled states and at the Fermi level can be too high.", "These states are calculated without spin–orbit coupling, which would split Br 4p and Cs 5p.", "The remaining notes are on the crystal's structure and ground state.", "r²SCAN+U can choose the wrong magnetic order, or give one to a crystal that really has none."], "caution": "The crystal's structure or ground state is in some doubt; see the notes after the results.", "values": {"filled_shells": {"Cs 5p": {"electrons_per_atom": 6.0, "centre_eV": -7.64, "lower_mark_eV": -7.7, "upper_mark_eV": -7.6}, "Ag 4d": {"electrons_per_atom": 9.8, "centre_eV": -2.9, "lower_mark_eV": -4.1, "upper_mark_eV": -1.3}, "Pu 6d": {"electrons_per_atom": 2.1, "centre_eV": null, "lower_mark_eV": null, "upper_mark_eV": -2.1}, "Pu 5f": {"electrons_per_atom": 5.1, "centre_eV": -1.6, "lower_mark_eV": -2.6, "upper_mark_eV": -0.4}, "Br 4p": {"electrons_per_atom": 5.5, "centre_eV": -2.23, "lower_mark_eV": -3.8, "upper_mark_eV": -1.1}}, "states_at_the_fermi_level_per_eV_per_atom": 0.36, "mean_states_per_eV_per_atom_in_ranges_from_the_fermi_level": {"−1.5 to 0 eV": 0.85, "−0.3 to 0 eV": 0.5, "0 to 0.3 eV": 0.22, "0 to 1.5 eV": 0.13}, "shares_at_the_fermi_level_percent": {"Br 4p": 44, "Pu 5f": 32, "Ag 4d": 21, "Pu 6d": 1, "the rest": 2}, "states_at_the_fermi_level_per_eV_per_atom_of_its_element": {"Ag 4d": 0.56, "Pu 6d": 0.039, "Pu 5f": 1.73, "Br 4p": 0.26}}, "structure": {"cell": {"a": 7.929, "c": 9.771}, "sites": [["Cs", "1a", 0, 0, 0], ["Cs", "2d", "1/3", "2/3", 0.3107], ["Ag", "2d", "1/3", "2/3", 0.851], ["Pu", "1b", 0, 0, 0.5], ["Br", "3e", 0.5, 0, 0], ["Br", "6i", 0.1688, 0.8312, 0.665]], "relaxed_in": "r²SCAN+U (U = 1 eV on Pu)", "starting_structure": "a calculated one from the Alexandria database"}, "ground_state": {"method": "r²SCAN+U", "program": "dft", "energy_above_hull_meV_per_atom": 13, "magnetic_order": "ferromagnetic"}, "notes_on_the_results": {"notes": ["Part of Pu 6d lies far down, among the s bands, which pull its lower mark down to −14.7 eV, and can pull its centre too, which comes out at −5.11 eV, so neither is given as a value.", "Within 1.5 eV of the Fermi level the density of states, per eV and atom and averaged over about 0.1 eV, is highest (2.27) at −1.40 eV. It stays above half of that from −1.83 to −1.02 eV, which reaches beyond those 1.5 eV. Unaveraged, it is under 0.002, as in a gap or a very light band, from about +0.21 to +1.01 eV.", "The remaining notes are on the crystal's structure and ground state.", "The ground state's moments on plutonium are the spins alone, without the orbital moments that spin–orbit coupling brings. The real moments on plutonium, and their order, may be quite different, or they may vanish.", "An order of the f orbitals strains the crystal by up to 0.7% and shifts atoms by up to 0.02 Å, which is averaged out in the structure that is given.", "The electrons with a U may settle in several states, and this is the lowest that a search found in this cell.", "The ground state's Fermi level lies about 0.2 eV below a gap of about 0.8 eV, with 1 hole between them for every 15 atoms.", "The crystal comes out as a metal with its U, which suits insulators: a U favours moments, and an order of charges or orbitals that would open a gap can be missed."]}, "run_times": {"this_property": ["r²SCAN+U single point with density of states (15 atoms, 100 k-points, 700-point k-mesh for the density of states, spin-polarised): 5.4 min on 16 vCPUs (Intel Xeon)."]}}